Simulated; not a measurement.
{"formula": "CoIrGaAl", "space_group": "P4mm", "property": "orbital make-up of the electronic states", "method": {"name": "r²SCAN, with Löwdin's projections of the states", "program": "our DFT code", "known_error": "In our tests on 61 crystals, our DFT code and VASP agreed within 0.05 eV on a centre and 1 point on a share nine times in ten, but another choice of orbitals often changes a share by 10 to 60% of itself, and typically moves a centre by 0.1 eV, or by 0.3 for an early metal's d and 0.7 for a metal's p."}, "notes": ["Our DFT code projects the states on free atoms' orbitals, made orthogonal by Löwdin's method, and our own script averages over energy, so counts and shares are approximate.", "A shell's centre is the mean energy of the middle 80% of its filled states, over all its element's atoms, and its marks are the means around their 10% and 90% points. Its count includes its share of the bonds, so a formally empty shell has one too.", "Energies are from the Fermi level, and states are counted down to −12 eV, or −17 for Ga 4s, Ga 4p and Al 3p. A shell may have gaps between its marks, so its centre is a mean and needn't be a level. Weight in a distant band can pull a mark far out, and the centre too.", "Densities of states are of both spins, and are converged to about 5%, except beside narrow peaks and in dips. Those at the Fermi level are averaged over about 0.1 eV, so beside a steep edge they take in its tail.", "The rest of the states lies in shells that aren't named, such as most elements' outer s, or in no orbital, as between the atoms. Most metals' empty p shells aren't projected on, so their neighbours' counts and shares take in part of that weight.", "These states are calculated without spin–orbit coupling, which would split Ir 5d.", "The remaining notes are on the crystal's structure and ground state.", "r²SCAN puts the magnetic metals Cr, Fe and Co too low in energy beside many of their compounds, so one that has been made can seem unstable, most of all where that element is among its competing phases.", "r²SCAN can give a metal moments that are too large, or that the real one lacks, and can choose the wrong order."], "caution": "The crystal's structure or ground state is in some doubt; see the notes after the results.", "values": {"filled_shells": {"Co 3d": {"electrons_per_atom": 8.0, "centre_eV": -1.92, "lower_mark_eV": -4.0, "upper_mark_eV": -0.9}, "Ir 5d": {"electrons_per_atom": 8.1, "centre_eV": -3.54, "lower_mark_eV": -6.3, "upper_mark_eV": -1.5}, "Ga 4s": {"electrons_per_atom": 1.0, "centre_eV": -8.22, "lower_mark_eV": -11.1, "upper_mark_eV": -4.6}, "Ga 4p": {"electrons_per_atom": 2.3, "centre_eV": -4.94, "lower_mark_eV": -9.3, "upper_mark_eV": -1.6}, "Al 3p": {"electrons_per_atom": 2.2, "centre_eV": -4.87, "lower_mark_eV": -8.9, "upper_mark_eV": -1.6}}, "states_at_the_fermi_level_per_eV_per_atom": 0.24, "mean_states_per_eV_per_atom_in_ranges_from_the_fermi_level": {"−1.5 to 0 eV": 0.72, "−0.3 to 0 eV": 0.22, "0 to 0.3 eV": 0.26, "0 to 1.5 eV": 0.39}, "shares_at_the_fermi_level_percent": {"Co 3d": 42, "Ir 5d": 24, "Ga 4p": 11, "Al 3p": 11, "Ga 4s": 1, "the rest": 11}, "states_at_the_fermi_level_per_eV_per_atom_of_its_element": {"Co 3d": 0.4, "Ir 5d": 0.23, "Ga 4s": 0.014, "Ga 4p": 0.11, "Al 3p": 0.1}}, "structure": {"cell": {"a": 2.945, "c": 5.806}, "sites": [["Co", "1a", 0, 0, 0], ["Ir", "1a", 0, 0, 0.4984], ["Ga", "1b", 0.5, 0.5, 0.7722], ["Al", "1b", 0.5, 0.5, 0.2374]], "relaxed_in": "r²SCAN", "starting_structure": "a calculated one from the Alexandria database"}, "ground_state": {"method": "r²SCAN", "program": "our DFT code", "energy_above_hull_meV_per_atom": 51, "magnetic_order": "ferromagnetic", "kind_of_order_is_decided_in_this_method": false}, "notes_on_the_results": {"notes": ["Within 1.5 eV of the Fermi level the density of states, per eV and atom and averaged over about 0.1 eV, is highest (1.65) at the lower end of that range. Within 1.5 eV of the Fermi level it is lowest (0.19) at +0.65 eV.", "The remaining notes are on the crystal's structure and ground state.", "The magnetic order is undecided, since the lowest states are too close to rank with confidence."]}, "run_times": {"this_property": ["Our DFT code, r²SCAN single point with density of states (4 atoms, 864 k-points, 5,808-point k-mesh for the density of states, spin-polarised): 1.7 min on 4 vCPUs (AMD EPYC)."]}}